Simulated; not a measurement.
{"formula": "YPt7Sb2", "space_group": "I4/mmm", "property": "relaxed structure and formation energy", "method": {"name": "r²SCAN", "program": "our DFT code", "known_error": "On compounds other than oxides and halides in our tests, it missed measured formation enthalpies by 0.06 eV per atom and volumes by 1.6% on average. Its competing phases and elements may have used any of our builds. Put on one zero, their energies agreed within 0.13 meV per atom in nine of ten, but about one magnetic run in fifty ended in another state."}, "notes": ["A learned potential took the relaxation's first steps, and DFT finished it. No distortion of lower symmetry was looked for, except any that an order of spins or orbitals brings, so the crystal may be unstable against one.", "The values with spin–orbit coupling rest on a further run, with no atom moved. All the others leave it out. In our tests on six compounds, our DFT code and VASP differed by 0.01 eV per atom on average in the coupling's effect on the formation energy.", "The hull is built from a list of measured and predicted phases of these elements, in the same method. Most of those were relaxed by a learned potential and then loosely by DFT, which in a few left the potential's cell as it was.", "In our tests the cohesive energies of 22 transition metals missed by 0.4 eV per atom on average, and a compound carries its elements' errors in proportion.", "The states at the Fermi level are averaged over about 0.1 eV.", "A label such as Pt1 counts that element's sites, in the structure's order.", "The formation energy is relative to hcp Y (ferromagnetic in r²SCAN, unlike the real metal; the moments lower that metal by about 40 meV per Y atom), fcc Pt and rhombohedral Sb.", "Our list of phases has no other structure of this formula, so none was compared."], "values": {"formation_energy_eV_per_atom": -0.635, "energy_above_hull_meV_per_atom": 12, "cohesive_energy_eV_per_atom": 5.53, "band_gap_eV": 0.0, "states_at_fermi_level_per_eV_per_atom": 0.27, "unenhanced_sommerfeld_coefficient_mJ_per_K2_per_mol_of_atoms": 0.64, "density_g_per_cm3": 15.24, "volume_Å3_per_atom": 18.51, "magnetic_order": "none", "formation_energy_with_spin_orbit_eV_per_atom": -0.581, "band_gap_with_spin_orbit_eV": 0.0, "states_at_fermi_level_with_spin_orbit_per_eV_per_atom": 0.29, "dimensions_of_bonding": 3, "is_polar": false, "nearest_neighbours_Å": {"Pt–Sb": 2.68, "Y–Pt": 2.85}, "neighbours": {"Y": "12 Pt (4 at 2.85 and 8 at 2.92 Å) [cuboctahedron]", "Pt1": "4 Y at 2.85 Å and 8 Pt at 2.92 Å [cuboctahedron]", "Pt2": "4 Sb at 2.72 Å and 4 Pt at 2.85 Å", "Pt3": "2 Sb at 2.68 Å, 6 Pt (4 at 2.85 and 2 at 2.92 Å) and 2 Y at 2.92 Å", "Sb": "8 Pt (4 at 2.68 and 4 at 2.72 Å) [distorted cube]"}, "lowest_mixture_of_other_formulas": [{"formula": "YPt5Sb", "space_group": "P4/mmm", "share_of_atoms": 0.7, "formation_energy_eV_per_atom": -0.78, "structure_is_by_analogy": true}, {"formula": "Pt5Sb2", "space_group": "Cmcm", "share_of_atoms": 0.175, "formation_energy_eV_per_atom": -0.302, "structure_is_by_analogy": true}, {"formula": "Pt3Sb2", "space_group": "R32", "share_of_atoms": 0.125, "formation_energy_eV_per_atom": -0.387, "structure_is_from": "our own calculations"}], "energy_above_that_mixture_meV_per_atom": 12}, "structure": {"cell": {"a": 4.031, "c": 22.779}, "sites": [["Y", "2a", 0, 0, 0], ["Pt", "2b", 0, 0, 0.5], ["Pt", "4d", 0, 0.5, 0.25], ["Pt", "8g", 0, 0.5, 0.0926], ["Sb", "4e", 0, 0, 0.33]], "relaxed_in": "r²SCAN", "before_relaxation": {"source": "a calculated one from the Alexandria database", "space_group": "I4/mmm", "cell": {"a": 4.059, "c": 23.012}, "sites": [["Y", "2a", 0, 0, 0], ["Pt", "2b", 0, 0, 0.5], ["Pt", "4d", 0, 0.5, 0.25], ["Pt", "8g", 0, 0.5, 0.0925], ["Sb", "4e", 0, 0, 0.3302]]}}, "notes_on_the_results": {"notes": ["The relaxed crystal is itself among the listed phases, one from Alexandria.", "No lower state came from starting with parallel spins."]}, "run_times": {"relaxation_and_ground_state": ["The learned potential PET-MAD, first guess at the structure, which DFT may not use (10 atoms): 10 s on 4 vCPUs (Intel Xeon).", "Our DFT code, r²SCAN single point, 5 runs (10 atoms): from 10 s (243 k-points, light settings) to 21 s (576 k-points) on 4 vCPUs (AMD EPYC), summing to 74 s.", "Our DFT code, r²SCAN relaxation, 2 runs (10 atoms): 9 s (243 k-points, 5 steps) and 12 s (576 k-points, 4 steps) on 16 vCPUs (AMD EPYC).", "Our DFT code, r²SCAN single point with band energies (10 atoms, 256 k-points, bands at 106 k-points): 11 s on 16 vCPUs (AMD EPYC).", "Our DFT code, r²SCAN single point with density of states (10 atoms, 147 k-points, 1,176-point k-mesh for the density of states): 25 s on 4 vCPUs (AMD EPYC).", "Our DFT code, r²SCAN+SOC single point with density of states (10 atoms, 147 k-points, 1,176-point k-mesh for the density of states): 24 s on 16 vCPUs (AMD EPYC).", "Together these used 22 vCPU-minutes."]}}